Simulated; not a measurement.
{"formula": "CaY2SnN", "space_group": "P4/mmm", "property": "orbital make-up of the electronic states", "method": {"name": "r²SCAN, with Löwdin's projections of the states", "program": "our DFT code", "known_error": "In our tests on 61 crystals, our DFT code and VASP agreed within 0.05 eV on a centre and 1 point on a share nine times in ten, but another choice of orbitals often changes a share by 10 to 60% of itself, and typically moves a centre by 0.1 eV, or by 0.3 for an early metal's d and 0.7 for a metal's p."}, "notes": ["Our DFT code projects the states on free atoms' orbitals, made orthogonal by Löwdin's method, and our own script averages over energy, so counts and shares are approximate.", "A shell's centre is the mean energy of the middle 80% of its filled states, over all its element's atoms, and its marks are the means around their 10% and 90% points. Its count includes its share of the bonds, so a formally empty shell has one too.", "What a shell has below the lowest energy that is counted, as in the 2s bands of N, O and F, is left out, so its count can be short.", "Energies are from the Fermi level, and states are counted down to −12 eV, or −17 for Sn 5s. A shell may have gaps between its marks, so its centre is a mean and needn't be a level. Weight in a distant band can pull a mark far out, and the centre too.", "Densities of states are of both spins, and are converged to about 5%, except beside narrow peaks and in dips. Those at the Fermi level are averaged over about 0.1 eV, so beside a steep edge they take in its tail.", "The rest of the states lies in shells that aren't named, such as most elements' outer s, or in no orbital, as between the atoms. Most metals' empty p shells aren't projected on, so their neighbours' counts and shares take in part of that weight.", "The empty d shell of Ca is projected on for the shares, and not for the counts.", "The d shells of Ca and Y are wide enough to take in part of the neighbours' states, so their weight in the filled states and at the Fermi level can be too high.", "These states are calculated without spin–orbit coupling, which would split Sn 5p."], "structure": {"cell": {"a": 4.79, "c": 4.842}, "sites": [["Ca", "1a", 0, 0, 0], ["Y", "2e", 0, 0.5, 0.5], ["Sn", "1c", 0.5, 0.5, 0], ["N", "1b", 0, 0, 0.5]], "relaxed_in": "r²SCAN", "starting_structure": "a calculated one from the Alexandria database"}, "values": {"filled_shells": {"Y 4d": {"electrons_per_atom": 2.0, "centre_eV": -2.73, "lower_mark_eV": -5.7, "upper_mark_eV": -0.3}, "Sn 5s": {"electrons_per_atom": 1.4, "centre_eV": -7.99, "lower_mark_eV": -8.4, "upper_mark_eV": -7.0}, "Sn 5p": {"electrons_per_atom": 3.5, "centre_eV": -2.58, "lower_mark_eV": -3.9, "upper_mark_eV": -1.9}, "N 2p": {"electrons_per_atom": 4.3, "centre_eV": -3.88, "lower_mark_eV": -4.9, "upper_mark_eV": -2.9}}, "states_at_the_fermi_level_per_eV_per_atom": 0.39, "mean_states_per_eV_per_atom_in_ranges_from_the_fermi_level": {"−1.5 to 0 eV": 0.15, "−0.3 to 0 eV": 0.34, "0 to 0.3 eV": 0.45, "0 to 1.5 eV": 0.84}, "shares_at_the_fermi_level_percent": {"Y 4d": 75, "Ca 3d": 13, "Sn 5p": 4, "N 2p": 2, "the rest": 5}, "states_at_the_fermi_level_per_eV_per_atom_of_its_element": {"Ca 3d": 0.26, "Y 4d": 0.74, "Sn 5s": 0.008, "Sn 5p": 0.082, "N 2p": 0.038}}, "ground_state": {"method": "r²SCAN", "program": "our DFT code", "energy_above_hull_meV_per_atom": 52, "magnetic_order": "none"}, "notes_on_the_results": {"notes": ["Within 1.5 eV of the Fermi level the density of states, per eV and atom and averaged over about 0.1 eV, is highest (1.38) at +1.40 eV. Within 1.5 eV of the Fermi level it is lowest (0.026) at −1.15 eV."]}, "run_times": {"this_property": ["Our DFT code, r²SCAN single point with density of states, 2 runs (5 atoms, 8×8×8 k-mesh, 14×14×14 k-mesh for the density of states): 25 to 29 s each on 4 vCPUs (AMD EPYC).", "Of these, the runs added for the analysis of the shells (methods run: r²SCAN) used 1.7 vCPU-minutes.", "Of these, the runs added for the analysis of the Fermi level (methods run: r²SCAN) used 1.9 vCPU-minutes.", "A calculation may also rest on runs that weren't added for it."]}}